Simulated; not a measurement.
{"formula": "Ca2Pd4Sb3As", "space_group": "P-4m2", "property": "orbital make-up of the electronic states", "method": {"name": "r²SCAN, with Löwdin's projections of the states", "program": "our DFT code", "known_error": "In our tests on 61 crystals, our DFT code and VASP agreed within 0.05 eV on a centre and 1 point on a share nine times in ten, but another choice of orbitals often changes a share by 10 to 60% of itself, and typically moves a centre by 0.1 eV, or by 0.3 for an early metal's d and 0.7 for a metal's p."}, "notes": ["Our DFT code projects the states on free atoms' orbitals, made orthogonal by Löwdin's method, and our own script averages over energy, so counts and shares are approximate.", "A shell's centre is the mean energy of the middle 80% of its filled states, over all its element's atoms, and its marks are the means around their 10% and 90% points. Its count includes its share of the bonds, so a formally empty shell has one too.", "Energies are from the Fermi level, and states are counted down to −12 eV, or −17 for Sb 5s, Sb 5p, As 4s and As 4p. A shell may have gaps between its marks, so its centre is a mean and needn't be a level. Weight in a distant band can pull a mark far out, and the centre too.", "Densities of states are of both spins, and are converged to about 5%, except beside narrow peaks and in dips. Those at the Fermi level are averaged over about 0.1 eV, so beside a steep edge they take in its tail.", "The rest of the states lies in shells that aren't named, such as most elements' outer s, or in no orbital, as between the atoms. Most metals' empty p shells aren't projected on, so their neighbours' counts and shares take in part of that weight.", "The empty d shell of Ca is projected on for the shares, and not for the counts.", "The d shell of Ca is wide enough to take in part of the neighbours' states, so its weight at the Fermi level can be too high.", "These states are calculated without spin–orbit coupling, which would split Sb 5p."], "values": {"filled_shells": {"Pd 4d": {"electrons_per_atom": 9.4, "centre_eV": -3.42, "lower_mark_eV": -5.0, "upper_mark_eV": -1.7}, "Sb 5s": {"electrons_per_atom": 1.6, "centre_eV": -9.82, "lower_mark_eV": -10.9, "upper_mark_eV": -3.9}, "Sb 5p": {"electrons_per_atom": 3.7, "centre_eV": -3.39, "lower_mark_eV": -5.5, "upper_mark_eV": -0.6}, "As 4s": {"electrons_per_atom": 1.8, "centre_eV": -10.9, "lower_mark_eV": -12.5, "upper_mark_eV": -3.1}, "As 4p": {"electrons_per_atom": 3.7, "centre_eV": -3.58, "lower_mark_eV": -6.4, "upper_mark_eV": -0.8}}, "states_at_the_fermi_level_per_eV_per_atom": 0.39, "mean_states_per_eV_per_atom_in_ranges_from_the_fermi_level": {"−1.5 to 0 eV": 0.55, "−0.3 to 0 eV": 0.45, "0 to 0.3 eV": 0.36, "0 to 1.5 eV": 0.34}, "shares_at_the_fermi_level_percent": {"Sb 5p": 35, "Pd 4d": 27, "Ca 3d": 14, "As 4p": 11, "Sb 5s": 4, "As 4s": 1, "the rest": 8}, "states_at_the_fermi_level_per_eV_per_atom_of_its_element": {"Ca 3d": 0.27, "Pd 4d": 0.27, "Sb 5s": 0.048, "Sb 5p": 0.46, "As 4s": 0.038, "As 4p": 0.42}}, "structure": {"cell": {"a": 4.522, "c": 10.663}, "sites": [["Ca", "2g", 0, 0.5, 0.2481], ["Pd", "1a", 0, 0, 0], ["Pd", "1b", 0.5, 0.5, 0], ["Pd", "2g", 0, 0.5, 0.6243], ["Sb", "1c", 0.5, 0.5, 0.5], ["Sb", "2g", 0, 0.5, 0.8664], ["As", "1d", 0, 0, 0.5]], "relaxed_in": "r²SCAN", "starting_structure": "a calculated one from the Alexandria database"}, "ground_state": {"method": "r²SCAN", "program": "our DFT code", "energy_above_hull_meV_per_atom": 42, "magnetic_order": "none"}, "notes_on_the_results": {"notes": ["Within 1.5 eV of the Fermi level the density of states, per eV and atom and averaged over about 0.1 eV, is highest (0.74) at −1.00 eV. Within 1.5 eV of the Fermi level it is lowest (0.23) at the upper end of that range."]}, "run_times": {"this_property": ["Our DFT code, r²SCAN single point with density of states, 2 runs (10 atoms, 256 k-points, 1,575-point k-mesh for the density of states): 35 to 51 s each on 16 vCPUs (AMD EPYC).", "Of these, the runs added for the analysis of the shells (methods run: r²SCAN) used 14 vCPU-minutes.", "Of these, the runs added for the analysis of the Fermi level (methods run: r²SCAN) used 9.3 vCPU-minutes.", "A calculation may also rest on runs that weren't added for it."]}}